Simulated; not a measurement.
{"film": "amorphous In–Ga–Zn oxide (In:Ga:Zn = 2:1:1)", "defect": "an oxygen vacancy", "method": "Plane-wave PAW DFT in VASP 6.6.1, with the potentials In_d, Ga_d_GW, Zn, O and H, at 450 eV, in a periodic amorphous cell of about 72 metal atoms, made self-consistent at the one k-point (¼, ¼, ¼). Each run begins with a rough one in PBEsol, which in a charged cell gives a BRMIX warning, as it starts from neutral atoms. Every run is a single point at a structure that r²SCAN relaxed in our DFT code, in a cell that a learned potential had quenched. A defect's structure is a minimum from a search about one site. It needn't be the lowest there, nor its charge the stable one. The cell has one defect for about 100 O, and a uniform background cancels any charge. Its O are matched to the perfect film's by the least movement, which also names any vacant site, and a distance from the defect is from the nearest of that site and its H. r²SCAN and LAK are meta-GGAs, and HSE06 is a screened hybrid. A shift is a core electron's binding energy, as XPS sees it, less its element's mean in the perfect cell. An initial-state shift has no hole, and is that of the depth of r²SCAN's 1s level, for the metals too. A shift with the hole comes from the cost in total energy of taking an electron from one atom's O 1s, In 3d, Ga 2p or Zn 2p shell and out of the cell, while the valence electrons relax, without spin, and the atoms and the other core electrons are held. That cost less the 1s level's depth is set against its mean over eight O, or two atoms of that metal, drawn at random from the perfect cell, and the difference is added to the initial-state shift. A defect's cell is aligned with the perfect one on the levels of the half of the atoms that lie furthest from the defect. The atoms described are any hydroxyl's O, the nearest metal to any H on metal and, where electrons are trapped, the nearby metal or pair of metals whose spheres gain most s electrons in r²SCAN. Beside an H, those must also match the metals that hold the electrons in our DFT code. If that leaves no O or no metal, the most changed one is added, which is that within 4 Å whose 1s level the defect moves most, up or down. In, Ga and Zn count as bonded to O within 2.65, 2.35 and 2.5 Å, and to H within 2.45, 2.2 and 2.25, and H to O within 1.3.", "film's_making": "The film is modelled by 8 cubic, periodic and stoichiometric cells of 171 atoms, with no surface and no hydrogen of their own. A learned potential cooled each from a melt, at 10 K/ps from 1,900 to 700 K, at no pressure. r²SCAN relaxed the cells to zero pressure, though a cube keeps a shear stress of about 1 GPa, and aged them: it put a vacancy (neutral, and +2) or a proton at each O, or a hydride beside each metal atom, relaxed, undid that and relaxed again, and kept any form that was over 0.04 eV lower with no O–O or metal–metal bond. A wider search can still find lower ones. A sputtered or ALD film isn't made so, and its structure may differ.", "known_errors": "An initial-state shift can have the wrong sign beside a defect: in our first 450 or so defects, r²SCAN's hole added 0.4 to 1.0 eV at a hydroxyl, and took 0.3 to 1.0 eV from a metal with trapped electrons, 0.2 ± 0.1 from a hydride's metal and 0.1 ± 0.2 from an O beside a vacancy. Beside a charged defect that was alone, with no free carriers, the shifts would be roughly 0.2 eV higher for each positive charge and lower for each negative one, which can be 100% of them, and that isn't added. The few drawn atoms leave the zero of the shifts with a hole unsure by about 0.04 eV, or 8% of a shift of 0.5 eV. In five defects' cells, a cutoff of 600 eV or four k-points moved r²SCAN's shifts by at most 0.01 eV, or 2% of their mean size. Between gases, such shifts were within about 5% of those of PySCF with all electrons, though each metal had only two or three gases. No larger cell was tried, and no second code has repeated a film.", "lab_check": "Against hydroxyls' measured O 1s shifts in eight crystalline hydroxides and oxyhydroxides, r²SCAN's were 14% (0.16 eV) off on average, mostly too small, which passes our bar of 25%. LAK's and HSE06's were 12% off. In amorphous InGaZnO₄, ZnGa₂O₄ and ZnAl₂O₄, seven separations of O 1s from a metal's line, less the same in that metal's own oxide, were 92% (0.23 eV) off in r²SCAN, which misses that bar, though the sources themselves scatter by 0.1 to 0.3 eV. The shifts of metal–metal bonds in GaSe and InSe had the right sign and were 33% too small, but are too few for a test. No shift at a vacancy or a hydride was checked.", "series": "XPS shifts: oxygen vacancies in amorphous In–Ga–Zn oxide (In:Ga:Zn = 2:1:1)", "cell": {"name": "cell 6, site 140", "atoms_with_no_defect": "In36 Ga18 Zn18 O99", "side_Å": 13.0, "film's_density_g/cm³": 6.1}, "charge": "+2", "metals_about_the_vacant_site_in_the_perfect_film": "In2Zn", "atoms_within_4_Å_of_the_defect_or_described_below,_by_their_numbers_in_this_cell,_xyz_in_Å": "the vacant site: 0.00 0.00 0.00; O 159: -2.03 -0.20 -0.49; In 23: 2.04 -0.71 -1.16; In 9: -1.67 -1.43 1.14; O 105: 0.22 -1.38 -2.04; Zn 64: -1.97 1.75 -0.08; Ga 40: -1.47 -0.71 -2.19; O 87: 1.77 0.97 -2.36; O 126: -0.66 -0.66 2.97; O 85: -0.43 -2.95 1.22; O 109: -1.73 2.11 1.83; O 162: 1.20 1.81 2.52; O 122: 2.22 -2.48 -0.06; Ga 42: 1.03 0.13 3.23; O 128: 2.17 -1.01 2.41; O 169: -1.69 0.92 -3.01; O 110: -1.21 3.29 -0.97; In 7: 1.57 -2.95 1.87; O 152: 3.92 -0.08 -0.02", "atoms": [{"line": "O 1s of atom 159", "is": "the most changed O within 4 Å", "neighbours_(and_how_many_O_each_metal_has)": "Ga at 1.85 Å (4 O), Zn at 1.99 Å (4 O), In at 2.07 Å (4 O)", "from_the_defect_Å": 2.1, "in_the_perfect_film": "Ga at 1.80 Å (4 O), Zn at 2.07 Å (5 O), In at 2.12 Å (5 O)", "moved_from_there_Å": 1.34, "initial-state_shift_in_r²SCAN_eV": 0.67, "of_which_the_change_from_the_perfect_film_eV": 0.84, "shift_with_the_hole_eV": {"r²SCAN": 0.65, "LAK": 0.68, "HSE06": 0.7}}, {"line": "In 3d of atom 9", "is": "the most changed metal within 4 Å", "neighbours": "O at 1.97, 2.04, 2.07 and 2.23 Å; nearest metal In at 3.16 Å", "from_the_defect_Å": 2.47, "in_the_perfect_film": "O at 2.03, 2.09, 2.10, 2.12 and 2.39 Å; nearest metal Zn at 3.18 Å", "moved_from_there_Å": 0.38, "initial-state_shift_in_r²SCAN_eV": 0.51, "of_which_the_change_from_the_perfect_film_eV": 0.73, "shift_with_the_hole_eV": {"r²SCAN": 0.48, "LAK": 0.47, "HSE06": 0.55}}], "other_atoms_within_4_Å": {"columns": "the atom (and its neighbours), its distance from the defect in Å, its initial-state shift in r²SCAN, and the change in that from the perfect film, in eV", "rows": ["In 23 (5 O, was 6 O) 2.45 -0.03 0.34", "O 105 (In2Ga, was In3Ga) 2.47 -0.14 -0.19", "Zn 64 (4 O, was 3 O) 2.64 0.15 -0.30", "Ga 40 (4 O) 2.73 0.17 0.21", "O 87 (In3) 3.10 -0.42 0.20", "O 126 (In2GaZn) 3.11 0.57 0.33", "O 85 (In3) 3.22 -0.35 0.17", "O 109 (In3Zn) 3.28 -0.25 -0.28", "O 162 (InGa2) 3.33 -0.11 -0.16", "O 122 (In3) 3.33 -0.66 -0.06", "Ga 42 (4 O) 3.40 -0.14 -0.02", "O 128 (In2Ga) 3.40 0.05 0.15", "O 169 (In2Ga) 3.57 0.08 -0.01", "O 110 (Ga2Zn) 3.64 0.25 -0.26", "In 7 (6 O) 3.83 -0.52 0.09", "O 152 (In2GaZn) 3.92 0.21 0.17"]}, "initial-state_shifts_in_r²SCAN_of_the_cell's_98_O": {"mean_change_from_the_perfect_film_of_the_12_within_4_Å_eV": 0.07, "greatest_eV": {"here": 0.83, "at_the_same_sites_in_the_perfect_film": 0.85}, "number_over_+0.8_eV": {"here": 1, "at_the_same_sites_in_the_perfect_film": 1}}, "rough_addition_to_the_shifts_beside_the_defect_if_it_were_alone,_with_no_background_or_free_carriers,_as_a_point_charge_in_the_film's_calculated_static_permittivity_eV": 0.37, "mean_seconds_for_one_hole_on_16_vCPUs,_with_the_last_two_starting_from_r²SCAN's_orbitals": {"the start in PBEsol": 228, "r²SCAN": 326, "LAK": 509, "HSE06": 2360}, "run_times": ["r²SCAN ground state, with core levels and field gradients, in VASP, 2 runs (170 to 171 atoms): 719 to 1,255 s each on 16 vCPUs (AMD EPYC).", "single points with a core hole in r²SCAN, then LAK, then HSE06, in VASP, 2 runs (170 atoms): 2,833 to 4,014 s each on 16 vCPUs (Intel Xeon).", "LAK ground state, with core levels and field gradients, in VASP (170 atoms): 826 s on 16 vCPUs (Intel Xeon).", "HSE06 ground state, with core levels and field gradients, in VASP (170 atoms): 3,246 s on 16 vCPUs (AMD EPYC)."]}